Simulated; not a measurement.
{"formula": "Rb2Pb2Te2S", "space_group": "C2/m", "property": "effective masses", "method": {"name": "r²SCAN+rVV10 without spin–orbit coupling or phonons, as the bare bands' conductivity masses, averaged over each edge's carriers at 300 K", "program": "Our DFT code and BoltzTraP2 26.3.1", "known_error": "Without spin–orbit coupling, masses in compounds of Tl, Pb, Bi, Po or At can be far off, and in our tests on two lead chalcogenides were about four times the measured ones or more."}, "notes": ["A carrier's mass is the harmonic mean over directions.", "The distance to the next band is the least at one k-point, among the states within 0.1 eV of the edge.", "Spin–orbit coupling on its heavy atoms can change the masses markedly.", "Coordinates of k are in the reciprocal axes of the conventional cell.", "The remaining notes are on the crystal's structure and ground state.", "Without spin–orbit coupling, the gap in r²SCAN+rVV10 of a compound of Pb, Bi or Po can be far wider than the real one, as it is in PbTe and Bi₂Te₃.", "With spin–orbit coupling a gap in r²SCAN+rVV10 is usually too narrow, so it needn't be nearer the real one than the gap without."], "values": {"electron_mass_mₑ": 0.61, "electron_masses_by_direction_mₑ": {"at 18° from c": 0.31, "along b": 0.78, "at 18° from the normal to the bc plane": 2.5}, "electron_density_of_states_mass_mₑ": 1.1, "effective_density_of_conduction_states_at_300_K_per_cm3": 2.9e+19, "conduction_bottom_at": "zone-boundary point k = (1, 0, −0.5)", "distance_to_the_next_conduction_band_eV": 0.21, "hole_mass_mₑ": 0.6, "hole_masses_by_direction_mₑ": {"at 15° from the normal to the bc plane": 0.3, "along b": 0.77, "at 15° from c": 2.8}, "hole_density_of_states_mass_mₑ": 1.4, "effective_density_of_valence_states_at_300_K_per_cm3": 4.3e+19, "valence_top_at": "near k = (1, 0.11, 0)", "distance_to_the_next_valence_band_eV": 0.81}, "structure": {"cell": {"a": 16.154, "b": 4.927, "c": 8.149, "beta": 120.2}, "sites": [["Rb", "4i", 0.4619, 0, 0.6957], ["Pb", "4i", 0.1909, 0, 0.1064], ["Te", "4i", 0.1631, 0, 0.7063], ["S", "2a", 0, 0, 0]], "relaxed_in": "r²SCAN+rVV10", "starting_structure": "a calculated one from the Alexandria database"}, "ground_state": {"method": "r²SCAN+rVV10", "program": "our DFT code", "energy_above_hull_meV_per_atom": 71, "magnetic_order": "none"}, "repeats": [{"of": "a calculation of effective masses", "report": ["Carrier masses, on the structure that our DFT code relaxed, by BoltzTraP2 on VASP's bands in r²SCAN+rVV10 without spin–orbit coupling, whose gap is 1.22 eV. They are averaged over the carriers in all of a band edge's valleys at 300 K, with one relaxation time. Below, k is in the reciprocal axes of the conventional cell.", "Electrons, whose edge lies at the zone-boundary point k = (1, 0, −0.5): 0.31 mₑ at 18° from c, 0.79 along b and 2.55 at 18° from the normal to the bc plane, with a harmonic mean of 0.61. Their density-of-states mass, with all bands and valleys, is 1.08 mₑ. At the edge's own wavevector, the next band lies 0.43 eV higher. Among the states within 0.1 eV of the edge, that vertical distance falls to about 0.21 eV.", "Holes, whose edge lies at a point near k = (1, 0.14, 0): 0.30 mₑ at 15° from the normal to the bc plane, 0.77 along b and 2.77 at 15° from c, with a harmonic mean of 0.60. Their density-of-states mass, with all bands and valleys, is 1.43 mₑ. At the edge's own wavevector, the next band lies 1.02 eV lower. Among the states within 0.1 eV of the edge, that vertical distance falls to about 0.82 eV.", "Each run chooses its own uniform k-mesh, which here has 200 points, so part of any difference from another run may be the mesh's."], "run_times": {"this_calculation": ["BoltzTraP2, band interpolation and Boltzmann transport (7 atoms, 3 bands, 637 irreducible k-points): 24 s on 4 vCPUs (Intel Xeon)."]}}], "run_times": {"this_property": ["Our DFT code, r²SCAN+rVV10 single point with band energies, 2 runs (7 atoms, 45 k-points): 13 s (bands at 1 k-point) and 32 s (bands at 58 k-points) on 4 vCPUs (Intel Xeon).", "Our DFT code, r²SCAN+rVV10 single point with band energies, 5 runs (7 atoms, 45 k-points): from 10 s (bands at 81 k-points) to 23 s (bands at 320 k-points) on 16 vCPUs (Intel Xeon), summing to 90 s.", "BoltzTraP2, band interpolation and Boltzmann transport (7 atoms, 3 bands, 637 irreducible k-points): 23 s on 4 vCPUs (Intel Xeon).", "Together these used 29 vCPU-minutes."]}}